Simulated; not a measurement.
{"formula": "SrMoO4", "space_group": "I4_1/a", "property": "the optical frequencies, with the atoms that move in each", "method": {"name": "lattice dynamics at Γ, starting from the crystal as relaxed in vdW-DF-cx", "program": "VASP 6.6.1", "run_in": "vdW-DF-cx", "as_run": ["VASP calculated the vibrations at Γ from displacements in vdW-DF-cx, for the relaxed crystal."], "in_general": "The harmonic frequencies at the zone centre of the primitive cell are calculated in the ground state's own method and magnetic order, for a metal or an insulator. They leave out the longitudinal shift, anharmonicity and the rest of the zone, so they can't show that a crystal is stable. Against 15 or more crystals' measurements, r²SCAN's and HSE06's highest frequency was typically 2 or 3% off, more if soft. Our DFT code gives the force constants, or VASP the forces on displaced atoms, from which our own scripts take them. The scripts impose the crystal's symmetry and the acoustic sum rule, and find the modes."}, "notes": ["VASP calculated the vibrations at Γ from displacements in vdW-DF-cx, for the relaxed crystal."], "structure": {"origin_choice": 2, "cell": {"a": 5.395, "c": 11.951}, "sites": [["Sr", "4a", 0, 0.25, 0.125], ["Mo", "4b", 0, 0.25, 0.625], ["O", "16f", 0.1395, 0.0125, 0.7071]], "relaxed_in": "vdW-DF-cx", "starting_structure": "a measured one from the Crystallography Open Database"}, "values": {"lowest_optical_vibration_at_Γ_in_cm⁻¹": 92, "highest_vibration_at_Γ_without_the_longitudinal_shift_in_cm⁻¹": 879}, "notes_on_the_results": {"notes": ["Optical vibrations at Γ in cm⁻¹, each with the element that has the largest share of its kinetic energy: 92 (65% Mo), 112 (×2, 59% Sr), 125 (×2, 78% O), 140 (×2, 39% Mo), 153 (62% Sr), 163 (86% Sr), 165 (×2, 44% Sr), 187 (100% O), 231 (100% O), 236 (×2, 86% O), 254 (87% O), 310 (×2, 85% O), 318 (100% O), 324 (99% O), 358 (95% O), 373 (×2, 92% O), 393 (100% O), 394 (97% O), 782 (82% O), 790 (×2, 79% O), 797 (×2, 78% O), 833 (78% O), 878 (100% O), 879 (100% O). In a polar crystal these are the transverse frequencies.", "Each element's frequency in cm⁻¹, if one of its atoms moved in every primitive cell, all in step, with the other atoms held, as a root mean square over sites and directions: Sr 135, Mo 392 and O 497. The root mean square of all the frequencies at Γ, with the three acoustic ones as zero, is 440 cm⁻¹."]}, "run_times": {"this_calculation": ["VASP, vdW-DF-cx forces in one displaced cell for Γ phonons, 14 runs (12 atoms, 75 k-points): 1.7 to 3.6 min each on 16 vCPUs (AMD EPYC), summing to 36 min."]}}